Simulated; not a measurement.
{"formula": "HfS2", "space_group": "P2_1/m", "property": "relaxed structure and formation energy", "method": {"name": "r²SCAN", "program": "dft", "known_error": "On compounds other than oxides and halides in our tests, it missed measured formation enthalpies by 0.06 eV per atom and volumes by 1.6% on average. Its competing phases and elements may have used any of our builds. Put on one zero, their energies agreed within 0.13 meV per atom in nine of ten, but about one magnetic run in fifty ended in another state."}, "notes": ["A learned potential took the relaxation's first steps, and DFT finished it. No distortion of lower symmetry was looked for, except any that an order of spins or orbitals brings, so the crystal may be unstable against one.", "The values with spin–orbit coupling rest on a further run, with no atom moved. All the others leave it out.", "The hull is built from a list of measured and predicted phases of these elements, in the same method. Most of those were relaxed by a learned potential and then loosely by DFT, which in a few left the potential's cell as it was.", "In our tests the cohesive energies of 22 transition metals missed by 0.4 eV per atom on average, and a compound carries its elements' errors in proportion.", "A label such as S1 counts that element's sites, in the structure's order.", "The formation energy is relative to hcp Hf and orthorhombic S₈.", "The gap in r²SCAN is typically 20 to 30% too narrow, by our tests."], "values": {"formation_energy_eV_per_atom": -1.725, "energy_above_hull_meV_per_atom": 80, "cohesive_energy_eV_per_atom": 5.81, "band_gap_eV": 1.46, "gap_is_direct": false, "least_direct_gap_eV": 1.72, "density_g_per_cm3": 6.68, "volume_Å3_per_atom": 20.09, "magnetic_order": "none", "formation_energy_with_spin_orbit_eV_per_atom": -1.72, "band_gap_with_spin_orbit_eV": 1.47, "least_direct_gap_with_spin_orbit_eV": 1.72, "dimensions_of_bonding": 3, "is_polar": false, "nearest_neighbours_Å": {"Hf–S": 2.53}, "neighbours": {"Hf": "7 S at 2.53 to 2.82 Å", "S1": "4 Hf (1 at 2.62, 2 at 2.65 and 1 at 2.82 Å)", "S2": "3 Hf (2 at 2.53 and 1 at 2.54 Å)"}, "shortest_distances_of_other_pairs_Å": {"Hf–Hf": 3.81}, "lowest_mixture_of_other_formulas": [{"formula": "Hf13S24", "space_group": "P-1", "share_of_atoms": 0.822, "formation_energy_eV_per_atom": -1.781, "structure_is_by_analogy": true}, {"formula": "HfS3", "space_group": "P2_1/m", "share_of_atoms": 0.178, "formation_energy_eV_per_atom": -1.372, "structure_is_from": "the Materials Project"}], "energy_above_that_mixture_meV_per_atom": -16}, "measured": ["Measured on HfS2 (P-3m1): band gap 1.96 eV (indirect).", "Measured on HfS2 (P-3m1): band gap 1.7 eV.", "Measured on HfS2 (P-3m1): band gap 1.9 eV.", "Measured on HfS2 (P-3m1): density 6.03 g/cm³.", "Measured on HfS2 (P-3m1): density 6.18 g/cm³ (pycnometry)."], "structure": {"cell": {"a": 5.064, "b": 3.813, "c": 6.559, "beta": 107.84}, "sites": [["Hf", "2e", 0.1412, 0.25, 0.274], ["S", "2e", 0.7253, 0.25, 0.4321], ["S", "2e", 0.7335, 0.25, 0.9334]], "relaxed_in": "r²SCAN", "before_relaxation": {"source": "a calculated one from the Alexandria database", "space_group": "P2_1/m", "cell": {"a": 5.08, "b": 3.813, "c": 6.564, "beta": 107.8}, "sites": [["Hf", "2e", 0.1398, 0.25, 0.2739], ["S", "2e", 0.7246, 0.25, 0.4319], ["S", "2e", 0.7327, 0.25, 0.9335]]}}, "notes_on_the_results": {"notes": ["Through its 7 S, Hf shares edges with 8 Hf, and corners with 2 Hf.", "The crystal lies 80 meV per atom above another structure of this formula, one from the Materials Project in space group P-3m1. That structure has a formation energy of −1.804 eV per atom and 23.6 Å³ per atom, and is listed with 3 atoms in its primitive cell. On its own mesh of k-points, that structure's gap is 1.6 eV in r²SCAN.", "No moments survive from a start with parallel spins.", "The band gap is indirect, from a point near k = (0.13, 0, −0.47) to the zone-boundary point k = (0.5, 0, 0). The least direct gap lies at a point near k = (0.45, 0, −0.03). Here k is in the reciprocal axes of the conventional cell."]}, "run_times": {"relaxation_and_ground_state": ["The learned potential PET-MAD, first guess at the structure, which DFT may not use (6 atoms): 15 s on 4 vCPUs (AMD EPYC).", "r²SCAN single point, 3 runs (6 atoms): from 6 s (48 k-points) to 14 s (324 k-points) on 4 vCPUs (AMD EPYC), summing to 29 s.", "r²SCAN relaxation (6 atoms, 72 k-points, 6 steps): 9 s on 4 vCPUs (AMD EPYC).", "r²SCAN single point with band energies, 3 runs (6 atoms, 72 k-points): from 7 s (bands at 10 k-points) to 13 s (bands at 162 k-points) on 4 vCPUs (AMD EPYC), summing to 28 s.", "r²SCAN+SOC single point with band energies (6 atoms, 48 k-points, bands at 15 k-points): 12 s on 4 vCPUs (AMD EPYC).", "Together these used 6.2 vCPU-minutes."]}}